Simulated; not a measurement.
{"formula": "BiAsO4", "space_group": "I4_1/a", "property": "refractive index and optical absorption", "method": {"name": "r²SCAN with spin–orbit coupling, by independent particles, with the shift that would give HSE06's gap without the coupling, and without excitons, local fields or phonons", "program": "dft", "known_error": "In our tests it missed 15 measured gaps of compounds of Tl, Pb or Bi by 0.4 eV on average, mostly too low, and eight refractive indices were 4% too high."}, "notes": ["Each transition is smeared by 0.1 eV, which limits how well an onset is placed.", "The remaining notes are on the crystal's structure and ground state.", "With spin–orbit coupling a gap in r²SCAN is usually too narrow, so it needn't be nearer the real one than the gap without."], "values": {"refractive_index_at_long_wavelengths": 2.21, "electronic_permittivity": 4.9, "refractive_index_at_589_nm": 2.29, "refractive_index_at_589_nm_by_polarisation": {"across c": 2.3, "along c": 2.27}, "birefringence_at_long_wavelengths": 0.027, "birefringence_at_589_nm": 0.029, "abbe_number": 20, "onset_of_direct_absorption_at_1_per_μm_eV": 4.0, "onset_above_band_gap_eV": 0.11, "onset_of_direct_absorption_at_10_per_μm_eV": 4.28, "direct_absorption_at_589_nm_per_μm": 0, "efficiency_of_an_ideal_solar_cell_0.5_μm_thick_by_direct_absorption_percent": 0.0}, "measured": ["Measured: refractive index 2.2 (β, at 589 nm, only one index listed).", "Measured: refractive index 2.2 (tetrarooseveltite, scheelite type, at 589 nm, mean index)."], "structure": {"origin_choice": 2, "cell": {"a": 5.096, "c": 11.702}, "sites": [["Bi", "4a", 0, 0.25, 0.125], ["As", "4b", 0, 0.25, 0.625], ["O", "16f", 0.14, 0.0044, 0.7023]], "relaxed_in": "r²SCAN", "starting_structure": "a calculated one from the Materials Project"}, "ground_state": {"method": "r²SCAN", "program": "dft", "energy_above_hull_meV_per_atom": 0, "magnetic_order": "none"}, "notes_on_the_results": {"notes": ["Every transition is moved up by 0.85 eV, which without the coupling would make the least direct gap 4.55 eV, as in HSE06. The coupling narrows r²SCAN's least direct gap by 0.56 eV, to 3.15 eV, which the shift makes 4.00 eV. It narrows r²SCAN's band gap by 0.50 eV, and the same change turns the 4.38 eV in HSE06 into 3.88 eV.", "Some polarisation reaches 1 per μm at 4.00 eV, and at 4.09 eV all of them do, a spread of 0.09 eV. By axis, it is first reached at 4.09 eV across c and 4.00 eV along c.", "Up to 11 eV, the mean ε₂, smoothed, has peaks of 6.7 at 5.0 eV and 5.2 at 7.3 eV.", "Without the coupling, by the same functional and shift, absorption would reach 1 per μm at 4.55 eV, which is 0.17 eV above its band gap of 4.38 eV; the spread between polarisations would be 0.10 eV; the index at 589 nm would be 2.22; the Abbe number would be 26.7; a film's efficiency would be 0.0%.", "The remaining notes are on the crystal's structure and ground state.", "Without spin–orbit coupling, a wide gap in r²SCAN of an oxide of Bi is typically within about 10% of the measured edge of absorption."]}, "run_times": {"this_property": ["r²SCAN single point (12 atoms, 75 k-points): 7 s on 4 vCPUs (AMD EPYC).", "HSE06 single point with band energies (12 atoms, 32 k-points, bands at 3 k-points): 12 s on 16 vCPUs (AMD EPYC).", "r²SCAN+SOC single point with band energies (12 atoms, 75 k-points, with a search for the band edges over many further k-points): 7 s on 16 vCPUs (AMD EPYC).", "r²SCAN+SOC single point with independent-particle optics (12 atoms, 128 k-points, 8,192-point k-mesh for the optics, 70 empty bands): 16 min on 32 vCPUs (AMD EPYC).", "r²SCAN single point with independent-particle optics (12 atoms, 128 k-points, 8,192-point k-mesh for the optics, 35 empty bands): 3.0 min on 16 vCPUs (AMD EPYC).", "r²SCAN single point with independent-particle optics (12 atoms, 128 k-points, 35 empty bands): 2.2 min on 4 vCPUs (AMD EPYC).", "Together these used 9.7 vCPU-hours."]}}